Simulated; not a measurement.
{"material": "ZrSi on GaSb(001)", "family": "semiconductors under one contact", "design": {"semiconductor": "GaSb", "face": "(001)", "contact": "ZrSi"}, "name": "ZrSi on GaSb(001)", "semiconductor": "GaSb", "semiconductor_face": "(001)", "contact": "ZrSi", "contact_structure": "FeB type", "contact_space_group": "Pnma", "spin": "none, so any magnetic order is left out", "terminating_element": null, "segregated_element": null, "method": "Periodic cells of alternating semiconductor and contact, each with two interfaces and its own orientation of the contact, which takes the strain. The learned potential PET-MAD chose each cell's endings and arrangement. Our DFT code then relaxed all but the semiconductor's middle in r²SCAN (PAW, 480 eV). A barrier joins r²SCAN's Fermi level to the bulk's HSE06 band edges through the electrostatic potential in that middle, with spin–orbit coupling in the valence edge. It and the interface energy are means of the cell's two interfaces. The interface energy is against the bulk semiconductor and the strained contact, whose strain energy is the learned potential's, at the chemical potentials given, which are in the middle of any range that is left free, and against the pure element for any added atoms. That with no reservoir has each cell at the potentials that favour it least, of those that the two crystals allow. A relaxation has settled once its forces are under 0.12 eV/Å and the next step promises under 0.03 eV, or once they are under 0.35 eV/Å and two steps have gained under 0.03 eV.", "check_against_measurements": {"summary": "The calculated electron barriers were compared with 84 published values, for cleanly laid metals and a few silicides on 16 semiconductors, and their difference between two semiconductors under one contact was 0.42 eV off (root mean square), or 0.38 eV without two partly finished cases. Diamond, SiC, GaN and ZnO were then set aside, as their barriers had been 0.6 to 1.2 eV off in separate checks of changing the contact, and on the other eleven it was 0.30 eV off, against 0.58 eV for predicting none, with barriers that were 0.16 eV too low on average, and nearly 0.4 eV on ZnS, ZnTe and CdTe. The difference between two contacts on one III–V crystal was worse than predicting none, and so was that between two nitrides or other such compounds on Si or Ge. On Ge, counting a later comparison, six of the seven contacts that were calculated under 0.35 eV measure 0.49 to 0.60. The ordered alloys, InAs, GaSb, AlSb, AlP, BP, BAs, BeTe, CdSe, the polar faces of CdS, compound contacts on any of these but Si and Ge, hole barriers, interface energies and the effect of changing the face are unchecked.", "properties": {"electron barrier": {"bar": "missed, with an error in a change of 0.42 eV, against a bar of 0.40 and 1.50 for predicting no change, once two partly finished cases are counted", "least_change_taken_as_resolved": "0.45 eV"}}, "failed": {"a barrier's change between two contacts on one III–V crystal": "an error in a change of 0.22 eV, against a bar of 0.40 and 0.17 for predicting no change", "a barrier's change between two nitrides or other such compounds on Si or Ge": "an error in a change of 0.36 eV, against a bar of 0.40 and 0.26 for predicting no change"}}, "notes": ["every interface is clean and at 0 K; the search lets the outer 3 to 4 Å of each crystal mix, which for a reactive metal can take up most or all of the contact, as that may be only 11 Å thick", "the search is short and can miss the lowest arrangement, and the barriers have no image lowering or band bending", "the k-mesh is shifted to leave out the zone's centre, so states at a band's very edge aren't sampled; a negative barrier means that the Fermi level lies in the band, and its size is rough", "VASP supplied the band edges' small steps from the k-mesh to the true extrema, and the spin–orbit shift"], "caution": "Some of these results are doubtful; see the notes after them.", "electron_barrier_eV": 0.36, "hole_barrier_eV": 0.17, "hse06_band_gap_eV": 0.54, "interface_energy_J_per_m2": 0.97, "interface_energy_with_no_reservoir_J_per_m2": 1.75, "values_are": "means over the cells", "cells_without_a_result": 0, "barrier_standard_error_eV": 0.07, "barrier_standard_error_is": "from the 0.14 eV by which such a contact's cells usually scatter", "chemical_potentials_against_the_elements_eV": {"Ga": -0.23, "Sb": -0.23, "Zr": -0.99, "Si": -0.99}, "cells": [{"contact_face": "(011)", "contact_strains_percent": [5.0, -2.2], "area_angstrom2": 94.0, "formula": "Ga42Sb45Si32Zr40", "electron_barrier_eV": 0.35, "hole_barrier_eV": 0.18, "interface_energy_J_per_m2": 0.72, "rough_electron_barriers_at_the_semiconductors_upper_and_lower_faces_from_the_field_in_its_middle_eV": [0.26, 0.44], "k_mesh": [4, 4, 1], "largest_force_eV_per_angstrom": 0.057, "relaxation_settled": true, "thickest_mixed_layer_angstrom": 0.0, "contact_atoms": 72, "contact_atoms_over_3.6_angstrom_from_the_semiconductors": 52, "structure_from_the_learned_potential": {"lattice_angstrom": [[4.336, 8.672, 0.0], [-8.672, 4.336, 0.0], [4.516, -1.432, 40.93]], "species": ["Zr", "Zr", "Zr", "Zr", "Si", "Si", "Si", "Si", "Si", "Si", "Si", "Si", "Zr", "Zr", "Zr", "Zr", "Zr", "Zr", "Zr", "Zr", "Ga", "Sb", "Sb", "Sb", "Sb", "Sb", "Ga", "Ga", "Ga", "Ga", "Ga", "Sb", "Sb", "Sb", "Sb", "Sb", "Ga", "Ga", "Ga", "Ga", "Ga", "Sb", "Sb", "Sb", "Sb", "Sb", "Ga", "Ga", "Ga", "Ga", "Ga", "Sb", "Sb", "Sb", "Sb", "Sb", "Ga", "Ga", "Ga", "Ga", "Ga", "Sb", "Sb", "Sb", "Sb", "Sb", "Ga", "Ga", "Ga", "Ga", "Ga", "Sb", "Sb", "Sb", "Sb", "Sb", "Ga", "Ga", "Ga", "Ga", "Ga", "Sb", "Sb", "Sb", "Sb", "Sb", "Ga", "Ga", "Ga", "Ga", "Ga", "Sb", "Sb", "Sb", "Sb", "Sb", "Ga", "Ga", "Ga", "Ga", "Ga", "Sb", "Sb", "Sb", "Sb", "Sb", "Ga", "Zr", "Zr", "Zr", "Zr", "Zr", "Zr", "Zr", "Zr", "Si", "Si", "Si", "Si", "Si", "Si", "Si", "Si", "Zr", "Zr", "Zr", "Zr", "Zr", "Zr", "Zr", "Zr", "Si", "Si", "Si", "Si", "Si", "Si", "Si", "Si", "Zr", "Zr", "Zr", "Zr", "Zr", "Zr", "Zr", "Zr", "Si", "Si", "Si", "Si", "Si", "Si", "Si", "Si", "Zr", "Zr", "Zr", "Zr"], "cartesian_positions_angstrom": [[1.784, 8.431, -17.703], [0.338, 1.787, -17.697], [-1.815, 8.324, -17.697], [-4.765, 6.245, -17.688], [-0.156, 10.458, -16.941], [-6.702, 8.258, -16.931], [-4.297, 11.993, -16.916], [-2.152, 5.549, -16.917], [-0.037, 6.831, -16.279], [-4.213, 8.49, -16.187], [-2.082, 2.07, -16.153], [-6.604, 4.605, -16.099], [-4.02, 4.033, -15.45], [2.499, 6.088, -15.422], [-0.365, 4.147, -15.421], [-2.543, 10.548, -15.325], [0.477, 9.021, -14.79], [-0.441, 0.475, -14.764], [-6.209, 6.856, -14.713], [-2.401, 7.034, -14.698], [-4.399, 8.741, -13.724], [0.177, 6.44, -13.252], [-4.626, 2.458, -13.012], [0.018, 2.696, -12.898], [-4.236, 5.643, -12.87], [-4.461, 11.283, -12.852], [2.149, 9.557, -12.534], [-6.498, 6.462, -11.498], [-1.971, 6.324, -11.456], [-2.27, 10.91, -11.328], [2.047, 6.41, -11.269], [-2.1, 4.024, -10.143], [-2.192, 8.609, -10.033], [2.096, 8.719, -9.984], [-6.448, 8.56, -9.879], [-6.524, 4.392, -9.85], [-4.181, 4.374, -8.511], [-0.076, 4.321, -8.483], [-0.063, 8.712, -8.436], [4.274, 8.717, -8.418], [-4.283, 8.661, -8.387], [-0.004, 10.886, -6.916], [-4.319, 6.487, -6.89], [-4.338, 10.859, -6.906], [-0.011, 2.196, -6.88], [0.0, 6.502, -6.933], [2.168, 6.504, -5.366], [-2.168, 2.168, -5.366], [-2.168, 6.504, -5.366], [-2.168, 10.84, -5.366], [-6.504, 6.504, -5.366], [2.168, 8.672, -3.833], [-2.168, 4.336, -3.833], [-2.168, 8.672, -3.833], [-6.504, 4.336, -3.833], [-6.504, 8.672, -3.833], [-4.336, 8.672, -2.3], [0.0, 0.0, -2.3], [0.0, 4.336, -2.3], [0.0, 8.672, -2.3], [-4.336, 4.336, -2.3], [-4.336, 10.84, -0.766], [0.0, 2.168, -0.766], [0.0, 6.504, -0.766], [0.0, 10.84, -0.766], [-4.336, 6.504, -0.766], [-2.168, 6.504, 0.766], [-2.168, 10.84, 0.766], [-6.504, 6.504, 0.766], [2.168, 6.504, 0.766], [-2.168, 2.168, 0.766], [-2.168, 8.672, 2.3], [-6.504, 4.336, 2.3], [-6.504, 8.672, 2.3], [2.168, 8.672, 2.3], [-2.168, 4.336, 2.3], [0.0, 4.336, 3.833], [0.0, 8.672, 3.833], [-4.336, 4.336, 3.833], [-4.336, 8.672, 3.833], [0.0, 0.0, 3.833], [0.0, 6.504, 5.366], [0.0, 10.84, 5.366], [-4.336, 6.504, 5.366], [-4.336, 10.84, 5.366], [0.0, 2.168, 5.366], [-6.494, 6.485, 6.883], [2.169, 6.563, 6.912], [-2.164, 2.135, 6.909], [-2.176, 6.577, 6.902], [-2.177, 10.752, 6.9], [-6.563, 4.276, 8.362], [-6.389, 8.686, 8.369], [-2.179, 4.368, 8.359], [2.108, 8.693, 8.54], [-2.12, 8.663, 8.572], [0.06, 4.391, 9.723], [-4.378, 4.102, 9.798], [4.343, 8.694, 9.986], [-4.324, 8.727, 10.072], [0.009, 8.765, 10.292], [-0.024, 2.368, 11.331], [-4.664, 6.268, 11.364], [0.573, 6.276, 11.578], [-4.352, 10.922, 11.68], [-4.46, 2.539, 11.959], [-2.097, 6.257, 12.385], [-0.446, 8.487, 13.281], [-3.907, 8.386, 13.298], [-1.884, 1.697, 13.378], [-6.808, 6.18, 13.408], [2.49, 6.82, 13.999], [-2.457, 11.287, 14.017], [-3.876, 4.665, 14.069], [-0.371, 4.736, 14.059], [-6.412, 8.469, 14.696], [-0.081, 0.201, 14.712], [-2.266, 6.81, 14.81], [0.067, 10.598, 14.894], [0.144, 6.998, 15.509], [-4.37, 9.756, 15.525], [-2.168, 3.198, 15.548], [-6.28, 4.793, 15.562], [0.438, 2.477, 16.282], [-4.67, 6.964, 16.291], [1.836, 9.098, 16.312], [-1.766, 9.026, 16.319], [-4.63, 3.342, 17.143], [1.848, 5.507, 17.072], [-1.716, 5.404, 17.093], [-3.888, 11.921, 17.099], [-4.228, 9.153, 17.876], [-2.032, 2.627, 17.896], [-0.069, 7.529, 17.875], [-6.563, 5.364, 17.894], [0.035, 3.935, 18.582], [-2.138, 10.456, 18.602], [-4.116, 5.58, 18.596], [2.382, 7.721, 18.594], [0.46, 9.741, 19.384], [-6.046, 7.587, 19.377], [-2.469, 7.686, 19.374], [-0.294, 1.169, 19.383], [-2.443, 4.071, 20.157], [-4.61, 10.583, 20.152], [0.476, 6.141, 20.149], [-6.015, 3.974, 20.165], [-2.014, 9.882, 20.944], [0.148, 3.382, 20.939], [2.138, 8.263, 20.943], [-4.366, 6.085, 20.941], [2.226, 4.696, 21.651], [-4.259, 2.502, 21.657], [-1.92, 6.289, 21.646], [-4.08, 12.801, 21.653], [-1.673, 1.812, 22.451], [-3.849, 8.306, 22.408], [-0.27, 8.402, 22.438], [-6.768, 6.263, 22.427]]}, "structure_relaxed_in_r2scan": {"lattice_angstrom": [[4.336, 8.672, 0.0], [-8.672, 4.336, 0.0], [4.568, -1.424, 40.956]], "species": ["Zr", "Zr", "Zr", "Zr", "Si", "Si", "Si", "Si", "Si", "Si", "Si", "Si", "Zr", "Zr", "Zr", "Zr", "Zr", "Zr", "Zr", "Zr", "Ga", "Sb", "Sb", "Sb", "Sb", "Sb", "Ga", "Ga", "Ga", "Ga", "Ga", "Sb", "Sb", "Sb", "Sb", "Sb", "Ga", "Ga", "Ga", "Ga", "Ga", "Sb", "Sb", "Sb", "Sb", "Sb", "Ga", "Ga", "Ga", "Ga", "Ga", "Sb", "Sb", "Sb", "Sb", "Sb", "Ga", "Ga", "Ga", "Ga", "Ga", "Sb", "Sb", "Sb", "Sb", "Sb", "Ga", "Ga", "Ga", "Ga", "Ga", "Sb", "Sb", "Sb", "Sb", "Sb", "Ga", "Ga", "Ga", "Ga", "Ga", "Sb", "Sb", "Sb", "Sb", "Sb", "Ga", "Ga", "Ga", "Ga", "Ga", "Sb", "Sb", "Sb", "Sb", "Sb", "Ga", "Ga", "Ga", "Ga", "Ga", "Sb", "Sb", "Sb", "Sb", "Sb", "Ga", "Zr", "Zr", "Zr", "Zr", "Zr", "Zr", "Zr", "Zr", "Si", "Si", "Si", "Si", "Si", "Si", "Si", "Si", "Zr", "Zr", "Zr", "Zr", "Zr", "Zr", "Zr", "Zr", "Si", "Si", "Si", "Si", "Si", "Si", "Si", "Si", "Zr", "Zr", "Zr", "Zr", "Zr", "Zr", "Zr", "Zr", "Si", "Si", "Si", "Si", "Si", "Si", "Si", "Si", "Zr", "Zr", "Zr", "Zr"], "cartesian_positions_angstrom": [[1.773, 8.418, -17.698], [0.318, 1.806, -17.708], [-1.831, 8.334, -17.715], [-4.758, 6.242, -17.696], [-0.149, 10.458, -16.934], [-6.708, 8.261, -16.937], [-4.306, 12.005, -16.922], [-2.156, 5.548, -16.912], [-0.05, 6.817, -16.292], [-4.229, 8.494, -16.202], [-2.101, 2.09, -16.169], [-6.616, 4.625, -16.141], [-4.03, 4.047, -15.432], [2.5, 6.09, -15.42], [-0.367, 4.144, -15.415], [-2.55, 10.536, -15.339], [0.484, 9.013, -14.797], [-0.48, 0.487, -14.776], [-6.182, 6.851, -14.736], [-2.372, 7.088, -14.737], [-4.418, 8.75, -13.747], [0.17, 6.406, -13.28], [-4.726, 2.433, -13.057], [0.117, 2.658, -12.91], [-4.198, 5.721, -12.874], [-4.474, 11.314, -12.885], [2.179, 9.633, -12.527], [-6.44, 6.436, -11.44], [-1.963, 6.292, -11.424], [-2.308, 10.892, -11.316], [2.039, 6.399, -11.294], [-2.102, 3.989, -10.124], [-2.191, 8.591, -10.026], [2.106, 8.714, -10.0], [-6.438, 8.562, -9.865], [-6.527, 4.363, -9.817], [-4.18, 4.369, -8.489], [-0.071, 4.322, -8.468], [-0.049, 8.712, -8.444], [4.264, 8.713, -8.402], [-4.278, 8.657, -8.374], [-0.002, 10.878, -6.91], [-4.323, 6.485, -6.882], [-4.336, 10.856, -6.896], [-0.011, 2.196, -6.874], [0.003, 6.508, -6.929], [2.168, 6.504, -5.366], [-2.168, 2.168, -5.366], [-2.168, 6.504, -5.366], [-2.168, 10.84, -5.366], [-6.504, 6.504, -5.366], [2.168, 8.672, -3.833], [-2.168, 4.336, -3.833], [-2.168, 8.672, -3.833], [-6.504, 4.336, -3.833], [-6.504, 8.672, -3.833], [-4.336, 8.672, -2.3], [0.0, 0.0, -2.3], [0.0, 4.336, -2.3], [0.0, 8.672, -2.3], [-4.336, 4.336, -2.3], [-4.336, 10.84, -0.766], [0.0, 2.168, -0.766], [0.0, 6.504, -0.766], [0.0, 10.84, -0.766], [-4.336, 6.504, -0.766], [-2.168, 6.504, 0.766], [-2.168, 10.84, 0.766], [-6.504, 6.504, 0.766], [2.168, 6.504, 0.766], [-2.168, 2.168, 0.766], [-2.168, 8.672, 2.3], [-6.504, 4.336, 2.3], [-6.504, 8.672, 2.3], [2.168, 8.672, 2.3], [-2.168, 4.336, 2.3], [0.0, 4.336, 3.833], [0.0, 8.672, 3.833], [-4.336, 4.336, 3.833], [-4.336, 8.672, 3.833], [0.0, 0.0, 3.833], [0.0, 6.504, 5.366], [0.0, 10.84, 5.366], [-4.336, 6.504, 5.366], [-4.336, 10.84, 5.366], [0.0, 2.168, 5.366], [-6.498, 6.494, 6.875], [2.171, 6.562, 6.908], [-2.163, 2.139, 6.918], [-2.177, 6.568, 6.893], [-2.177, 10.76, 6.899], [-6.563, 4.289, 8.353], [-6.38, 8.685, 8.367], [-2.179, 4.378, 8.37], [2.068, 8.68, 8.545], [-2.112, 8.654, 8.555], [0.076, 4.405, 9.73], [-4.386, 4.085, 9.815], [4.321, 8.67, 9.952], [-4.306, 8.696, 10.067], [-0.023, 8.716, 10.318], [-0.057, 2.345, 11.306], [-4.693, 6.259, 11.4], [0.606, 6.247, 11.635], [-4.343, 10.886, 11.657], [-4.495, 2.534, 12.004], [-2.106, 6.246, 12.383], [-0.476, 8.492, 13.258], [-3.914, 8.38, 13.288], [-1.895, 1.695, 13.386], [-6.842, 6.224, 13.397], [2.501, 6.829, 13.995], [-2.475, 11.253, 14.027], [-3.906, 4.65, 14.052], [-0.38, 4.74, 14.056], [-6.408, 8.477, 14.715], [-0.075, 0.225, 14.712], [-2.267, 6.786, 14.802], [0.072, 10.603, 14.881], [0.128, 7.009, 15.504], [-4.376, 9.748, 15.523], [-2.186, 3.194, 15.54], [-6.311, 4.788, 15.532], [0.424, 2.484, 16.29], [-4.679, 6.949, 16.29], [1.836, 9.093, 16.311], [-1.78, 9.045, 16.312], [-4.635, 3.337, 17.134], [1.848, 5.514, 17.068], [-1.72, 5.4, 17.082], [-3.887, 11.925, 17.089], [-4.225, 9.156, 17.883], [-2.039, 2.621, 17.9], [-0.08, 7.534, 17.868], [-6.564, 5.363, 17.885], [0.047, 3.941, 18.583], [-2.135, 10.459, 18.607], [-4.104, 5.577, 18.595], [2.396, 7.728, 18.599], [0.458, 9.745, 19.387], [-6.046, 7.596, 19.373], [-2.461, 7.677, 19.376], [-0.283, 1.166, 19.389], [-2.416, 4.07, 20.169], [-4.59, 10.584, 20.174], [0.491, 6.159, 20.148], [-5.997, 3.989, 20.173], [-1.997, 9.88, 20.962], [0.162, 3.383, 20.95], [2.151, 8.269, 20.953], [-4.353, 6.093, 20.948], [2.249, 4.706, 21.662], [-4.229, 2.512, 21.665], [-1.885, 6.297, 21.666], [-4.045, 12.816, 21.669], [-1.64, 1.82, 22.468], [-3.824, 8.316, 22.426], [-0.237, 8.407, 22.458], [-6.733, 6.278, 22.44]]}}, {"contact_face": "(010)", "contact_strains_percent": [4.3, -3.2], "area_angstrom2": 112.8, "formula": "Ga53Sb48Si39Zr44", "electron_barrier_eV": 0.21, "hole_barrier_eV": 0.32, "interface_energy_J_per_m2": 1.03, "k_mesh": [4, 2, 1], "largest_force_eV_per_angstrom": 0.071, "relaxation_settled": true, "thickest_mixed_layer_angstrom": 2.0, "contact_atoms": 83, "contact_atoms_over_3.6_angstrom_from_the_semiconductors": 46, "structure_from_the_learned_potential": {"lattice_angstrom": [[8.672, 0.0, 0.0], [0.0, 13.008, 0.0], [-0.012, 5.872, 38.382]], "species": ["Si", "Si", "Zr", "Zr", "Si", "Zr", "Zr", "Zr", "Si", "Si", "Zr", "Si", "Zr", "Zr", "Zr", "Zr", "Zr", "Si", "Si", "Si", "Si", "Zr", "Ga", "Ga", "Ga", "Ga", "Ga", "Ga", "Zr", "Sb", "Sb", "Sb", "Sb", "Sb", "Sb", "Ga", "Ga", "Ga", "Ga", "Ga", "Ga", "Sb", "Sb", "Sb", "Sb", "Sb", "Sb", "Ga", "Ga", "Ga", "Ga", "Ga", "Ga", "Sb", "Sb", "Sb", "Sb", "Sb", "Sb", "Ga", "Ga", "Ga", "Ga", "Ga", "Ga", "Sb", "Sb", "Sb", "Sb", "Sb", "Sb", "Ga", "Ga", "Ga", "Ga", "Ga", "Ga", "Sb", "Sb", "Sb", "Sb", "Sb", "Sb", "Ga", "Ga", "Ga", "Ga", "Ga", "Ga", "Sb", "Sb", "Sb", "Sb", "Sb", "Sb", "Ga", "Ga", "Ga", "Ga", "Ga", "Ga", "Sb", "Sb", "Sb", "Sb", "Sb", "Sb", "Ga", "Ga", "Ga", "Ga", "Ga", "Ga", "Sb", "Sb", "Sb", "Sb", "Sb", "Sb", "Zr", "Ga", "Ga", "Ga", "Ga", "Zr", "Si", "Si", "Ga", "Si", "Zr", "Si", "Si", "Zr", "Zr", "Zr", "Zr", "Si", "Zr", "Si", "Si", "Si", "Zr", "Zr", "Zr", "Zr", "Si", "Si", "Zr", "Zr", "Zr", "Zr", "Si", "Si", "Si", "Si", "Si", "Si", "Zr", "Zr", "Zr", "Zr", "Zr", "Zr", "Si", "Si", "Si", "Si", "Si", "Si", "Zr", "Zr", "Zr", "Zr", "Zr", "Zr", "Si", "Si", "Si", "Si", "Si", "Si", "Zr", "Zr", "Zr"], "cartesian_positions_angstrom": [[1.264, 7.124, -14.732], [4.2, 2.818, -14.716], [4.202, 10.991, -14.69], [3.47, 5.583, -14.707], [4.789, 8.301, -14.707], [0.606, 9.954, -14.691], [7.082, 6.663, -14.7], [1.368, 2.368, -14.67], [7.046, 11.451, -14.642], [7.704, 3.955, -14.627], [6.39, 1.239, -14.59], [1.902, 12.675, -14.574], [6.428, 9.427, -12.856], [0.71, 5.187, -12.855], [2.799, 8.371, -12.84], [3.629, 0.872, -12.834], [5.715, 4.142, -12.798], [0.063, 7.891, -12.814], [2.982, 3.544, -12.761], [5.087, 6.867, -12.764], [5.765, 12.176, -12.729], [8.543, 12.697, -12.658], [2.36, 11.182, -12.617], [8.258, 2.549, -12.584], [3.139, 5.916, -11.619], [0.268, 10.112, -11.612], [6.113, 1.661, -11.55], [7.197, 6.38, -11.412], [4.445, 10.928, -10.678], [2.242, 0.108, -10.337], [1.943, 4.014, -10.084], [6.537, 8.683, -9.987], [2.24, 8.85, -10.006], [6.276, 4.185, -9.909], [6.737, 12.769, -9.865], [4.354, 0.019, -8.537], [8.537, 4.369, -8.47], [4.092, 4.348, -8.461], [0.039, 8.739, -8.442], [0.252, 13.028, -8.414], [4.374, 8.686, -8.395], [4.313, 2.157, -6.936], [4.298, 6.499, -6.908], [4.348, 10.876, -6.9], [0.018, 2.203, -6.909], [-0.012, 6.534, -6.927], [0.044, 10.87, -6.894], [6.504, 10.84, -5.366], [6.504, 2.168, -5.366], [6.504, 6.504, -5.366], [2.168, 10.84, -5.366], [2.168, 2.168, -5.366], [2.168, 6.504, -5.366], [6.504, 13.008, -3.833], [6.504, 4.336, -3.833], [6.504, 8.672, -3.833], [2.168, 13.008, -3.833], [2.168, 4.336, -3.833], [2.168, 8.672, -3.833], [0.0, 8.672, -2.3], [0.0, 0.0, -2.3], [0.0, 4.336, -2.3], [4.336, 8.672, -2.3], [4.336, 0.0, -2.3], [4.336, 4.336, -2.3], [0.0, 10.84, -0.766], [0.0, 2.168, -0.766], [0.0, 6.504, -0.766], [4.336, 10.84, -0.766], [4.336, 2.168, -0.766], [4.336, 6.504, -0.766], [2.168, 6.504, 0.766], [2.168, 10.84, 0.766], [2.168, 2.168, 0.766], [6.504, 6.504, 0.766], [6.504, 10.84, 0.766], [6.504, 2.168, 0.766], [2.168, 8.672, 2.3], [2.168, 13.008, 2.3], [2.168, 4.336, 2.3], [6.504, 8.672, 2.3], [6.504, 13.008, 2.3], [6.504, 4.336, 2.3], [4.336, 4.336, 3.833], [4.336, 8.672, 3.833], [4.336, 0.0, 3.833], [0.0, 4.336, 3.833], [0.0, 8.672, 3.833], [0.0, 0.0, 3.833], [4.336, 6.504, 5.366], [4.336, 10.84, 5.366], [4.336, 2.168, 5.366], [0.0, 6.504, 5.366], [0.0, 10.84, 5.366], [0.0, 2.168, 5.366], [6.506, 2.183, 6.885], [6.486, 6.517, 6.861], [6.499, 10.828, 6.89], [2.177, 2.171, 6.928], [2.173, 6.471, 6.92], [2.18, 10.857, 6.928], [6.268, 4.356, 8.375], [6.466, 8.659, 8.406], [2.141, 8.659, 8.429], [6.651, 13.011, 8.42], [2.388, 0.021, 8.511], [2.13, 4.315, 8.517], [8.458, 4.444, 9.763], [8.622, 8.679, 9.938], [4.303, 8.577, 9.945], [0.207, 12.99, 9.954], [4.586, 0.043, 10.135], [4.257, 4.152, 10.197], [8.129, 2.273, 11.244], [0.298, 10.792, 11.478], [4.846, 10.693, 11.498], [8.302, 6.529, 11.506], [4.019, 6.45, 11.508], [4.378, 2.04, 11.936], [6.982, 12.738, 12.253], [6.124, 7.293, 13.046], [3.001, 11.752, 13.082], [1.444, 7.862, 13.181], [0.564, 3.03, 13.379], [6.456, 2.367, 14.19], [2.434, 4.169, 14.253], [8.668, 0.698, 14.248], [5.124, 12.704, 14.266], [5.818, 5.029, 14.282], [5.69, 9.91, 14.324], [2.934, 9.468, 14.341], [7.988, 8.463, 14.344], [0.609, 10.961, 14.35], [8.625, 5.662, 14.377], [2.784, 1.33, 14.38], [3.6, 6.713, 14.408], [4.82, 1.216, 16.165], [6.376, 7.122, 16.215], [7.04, 4.333, 16.213], [1.236, 12.989, 16.201], [1.91, 5.489, 16.235], [7.079, 12.536, 16.22], [3.469, 11.483, 16.233], [4.214, 3.881, 16.243], [0.583, 2.804, 16.239], [7.662, 9.849, 16.244], [4.162, 8.669, 16.259], [1.294, 8.188, 16.283], [3.547, 6.684, 18.108], [6.442, 2.357, 18.089], [0.649, 11.027, 18.091], [7.984, 8.314, 18.112], [2.223, 3.981, 18.111], [5.106, 12.67, 18.077], [2.864, 9.512, 18.11], [5.774, 5.178, 18.112], [8.649, 0.833, 18.085], [8.611, 5.628, 18.113], [2.831, 1.293, 18.076], [5.716, 9.976, 18.112], [1.295, 8.199, 19.981], [4.192, 3.874, 19.977], [7.077, 12.538, 19.949], [1.907, 5.513, 19.983], [4.802, 1.183, 19.948], [7.7, 9.843, 19.967], [7.04, 4.336, 19.982], [1.254, 13.002, 19.954], [4.15, 8.659, 19.97], [6.37, 7.148, 19.992], [0.584, 2.813, 19.966], [3.474, 11.487, 19.956], [3.541, 6.679, 21.855], [6.432, 2.356, 21.826], [0.646, 11.015, 21.828], [8.0, 8.315, 21.872], [2.214, 4.001, 21.854], [5.102, 12.656, 21.815], [2.878, 9.51, 21.816], [5.766, 5.177, 21.86], [8.641, 0.843, 21.817], [8.611, 5.627, 21.872], [2.826, 1.306, 21.812], [5.741, 9.975, 21.823]]}, "structure_relaxed_in_r2scan": {"lattice_angstrom": [[8.672, 0.0, 0.0], [0.0, 13.008, 0.0], [-0.022, 5.882, 38.457]], "species": ["Si", "Si", "Zr", "Zr", "Si", "Zr", "Zr", "Zr", "Si", "Si", "Zr", "Si", "Zr", "Zr", "Zr", "Zr", "Zr", "Si", "Si", "Si", "Si", "Zr", "Ga", "Ga", "Ga", "Ga", "Ga", "Ga", "Zr", "Sb", "Sb", "Sb", "Sb", "Sb", "Sb", "Ga", "Ga", "Ga", "Ga", "Ga", "Ga", "Sb", "Sb", "Sb", "Sb", "Sb", "Sb", "Ga", "Ga", "Ga", "Ga", "Ga", "Ga", "Sb", "Sb", "Sb", "Sb", "Sb", "Sb", "Ga", "Ga", "Ga", "Ga", "Ga", "Ga", "Sb", "Sb", "Sb", "Sb", "Sb", "Sb", "Ga", "Ga", "Ga", "Ga", "Ga", "Ga", "Sb", "Sb", "Sb", "Sb", "Sb", "Sb", "Ga", "Ga", "Ga", "Ga", "Ga", "Ga", "Sb", "Sb", "Sb", "Sb", "Sb", "Sb", "Ga", "Ga", "Ga", "Ga", "Ga", "Ga", "Sb", "Sb", "Sb", "Sb", "Sb", "Sb", "Ga", "Ga", "Ga", "Ga", "Ga", "Ga", "Sb", "Sb", "Sb", "Sb", "Sb", "Sb", "Zr", "Ga", "Ga", "Ga", "Ga", "Zr", "Si", "Si", "Ga", "Si", "Zr", "Si", "Si", "Zr", "Zr", "Zr", "Zr", "Si", "Zr", "Si", "Si", "Si", "Zr", "Zr", "Zr", "Zr", "Si", "Si", "Zr", "Zr", "Zr", "Zr", "Si", "Si", "Si", "Si", "Si", "Si", "Zr", "Zr", "Zr", "Zr", "Zr", "Zr", "Si", "Si", "Si", "Si", "Si", "Si", "Zr", "Zr", "Zr", "Zr", "Zr", "Zr", "Si", "Si", "Si", "Si", "Si", "Si", "Zr", "Zr", "Zr"], "cartesian_positions_angstrom": [[1.271, 7.128, -14.734], [4.196, 2.82, -14.726], [4.218, 10.995, -14.693], [3.476, 5.589, -14.732], [4.794, 8.303, -14.706], [0.611, 9.954, -14.706], [7.085, 6.661, -14.69], [1.372, 2.362, -14.712], [7.047, 11.433, -14.659], [7.708, 3.959, -14.634], [6.392, 1.236, -14.633], [1.911, 12.677, -14.6], [6.429, 9.437, -12.855], [0.713, 5.208, -12.889], [2.801, 8.374, -12.843], [3.614, 0.877, -12.846], [5.714, 4.121, -12.781], [0.077, 7.892, -12.803], [2.97, 3.55, -12.795], [5.07, 6.855, -12.779], [5.766, 12.197, -12.745], [8.554, 12.734, -12.749], [2.358, 11.183, -12.62], [8.279, 2.555, -12.594], [3.14, 5.879, -11.649], [0.23, 10.162, -11.652], [6.135, 1.566, -11.637], [7.189, 6.409, -11.46], [4.45, 10.954, -10.689], [2.171, 0.164, -10.368], [1.988, 3.957, -10.06], [6.523, 8.69, -9.989], [2.252, 8.874, -10.01], [6.343, 4.208, -9.918], [6.693, 12.759, -9.846], [4.329, 0.019, -8.504], [8.589, 4.398, -8.47], [4.138, 4.332, -8.487], [0.044, 8.729, -8.445], [0.224, 13.042, -8.395], [4.385, 8.633, -8.363], [4.306, 2.164, -6.926], [4.301, 6.456, -6.89], [4.342, 10.853, -6.899], [0.016, 2.224, -6.902], [-0.01, 6.542, -6.912], [0.043, 10.865, -6.889], [6.504, 10.84, -5.366], [6.504, 2.168, -5.366], [6.504, 6.504, -5.366], [2.168, 10.84, -5.366], [2.168, 2.168, -5.366], [2.168, 6.504, -5.366], [6.504, 13.008, -3.833], [6.504, 4.336, -3.833], [6.504, 8.672, -3.833], [2.168, 13.008, -3.833], [2.168, 4.336, -3.833], [2.168, 8.672, -3.833], [0.0, 8.672, -2.3], [0.0, 0.0, -2.3], [0.0, 4.336, -2.3], [4.336, 8.672, -2.3], [4.336, 0.0, -2.3], [4.336, 4.336, -2.3], [0.0, 10.84, -0.766], [0.0, 2.168, -0.766], [0.0, 6.504, -0.766], [4.336, 10.84, -0.766], [4.336, 2.168, -0.766], [4.336, 6.504, -0.766], [2.168, 6.504, 0.766], [2.168, 10.84, 0.766], [2.168, 2.168, 0.766], [6.504, 6.504, 0.766], [6.504, 10.84, 0.766], [6.504, 2.168, 0.766], [2.168, 8.672, 2.3], [2.168, 13.008, 2.3], [2.168, 4.336, 2.3], [6.504, 8.672, 2.3], [6.504, 13.008, 2.3], [6.504, 4.336, 2.3], [4.336, 4.336, 3.833], [4.336, 8.672, 3.833], [4.336, 0.0, 3.833], [0.0, 4.336, 3.833], [0.0, 8.672, 3.833], [0.0, 0.0, 3.833], [4.336, 6.504, 5.366], [4.336, 10.84, 5.366], [4.336, 2.168, 5.366], [0.0, 6.504, 5.366], [0.0, 10.84, 5.366], [0.0, 2.168, 5.366], [6.506, 2.17, 6.888], [6.483, 6.504, 6.858], [6.502, 10.841, 6.894], [2.182, 2.187, 6.922], [2.174, 6.468, 6.926], [2.176, 10.844, 6.924], [6.29, 4.347, 8.361], [6.441, 8.653, 8.379], [2.111, 8.654, 8.433], [6.66, 13.009, 8.432], [2.422, 0.018, 8.475], [2.158, 4.313, 8.519], [8.482, 4.418, 9.764], [8.572, 8.646, 9.934], [4.289, 8.576, 9.929], [0.255, 12.956, 9.907], [4.578, 0.025, 10.123], [4.307, 4.136, 10.189], [8.167, 2.221, 11.221], [0.213, 10.776, 11.435], [4.85, 10.68, 11.499], [8.306, 6.48, 11.502], [4.021, 6.452, 11.485], [4.378, 2.025, 11.916], [6.942, 12.721, 12.256], [6.131, 7.312, 13.071], [3.022, 11.752, 13.103], [1.41, 7.939, 13.213], [0.553, 3.016, 13.376], [6.45, 2.37, 14.21], [2.41, 4.173, 14.242], [8.652, 0.709, 14.266], [5.121, 12.697, 14.287], [5.833, 5.036, 14.29], [5.694, 9.932, 14.338], [2.932, 9.478, 14.348], [7.989, 8.476, 14.346], [0.63, 10.995, 14.319], [8.639, 5.672, 14.386], [2.782, 1.333, 14.343], [3.584, 6.731, 14.396], [4.802, 1.234, 16.158], [6.356, 7.131, 16.197], [7.046, 4.339, 16.212], [1.249, 12.992, 16.197], [1.916, 5.497, 16.238], [7.078, 12.536, 16.232], [3.47, 11.484, 16.261], [4.215, 3.895, 16.238], [0.58, 2.795, 16.22], [7.675, 9.868, 16.235], [4.156, 8.674, 16.247], [1.301, 8.204, 16.307], [3.534, 6.702, 18.118], [6.427, 2.375, 18.085], [0.64, 11.045, 18.107], [7.975, 8.322, 18.126], [2.222, 3.981, 18.119], [5.11, 12.677, 18.097], [2.86, 9.521, 18.125], [5.764, 5.186, 18.12], [8.637, 0.844, 18.103], [8.609, 5.628, 18.124], [2.819, 1.287, 18.08], [5.71, 9.978, 18.12], [1.302, 8.219, 20.004], [4.195, 3.888, 20.006], [7.08, 12.551, 19.991], [1.897, 5.523, 20.025], [4.796, 1.196, 19.972], [7.687, 9.857, 20.0], [7.045, 4.333, 20.003], [1.26, 13.007, 19.98], [4.16, 8.666, 19.993], [6.363, 7.135, 20.015], [0.587, 2.807, 19.994], [3.48, 11.481, 19.993], [3.534, 6.707, 21.891], [6.422, 2.376, 21.876], [0.626, 11.042, 21.879], [7.993, 8.323, 21.911], [2.221, 4.003, 21.905], [5.106, 12.666, 21.869], [2.868, 9.525, 21.853], [5.754, 5.185, 21.9], [8.63, 0.856, 21.87], [8.593, 5.616, 21.923], [2.819, 1.298, 21.854], [5.727, 9.971, 21.874]]}}, {"contact_face": "(100)", "contact_strains_percent": [-0.4, -6.4], "area_angstrom2": 112.8, "formula": "Ga55Sb54Si48Zr61", "electron_barrier_eV": 0.44, "hole_barrier_eV": 0.1, "interface_energy_J_per_m2": 1.09, "rough_electron_barriers_at_the_semiconductors_upper_and_lower_faces_from_the_field_in_its_middle_eV": [0.28, 0.59], "k_mesh": [4, 2, 1], "largest_force_eV_per_angstrom": 0.078, "relaxation_settled": true, "thickest_mixed_layer_angstrom": 1.9, "contact_atoms": 109, "contact_atoms_over_3.6_angstrom_from_the_semiconductors": 84, "structure_from_the_learned_potential": {"lattice_angstrom": [[8.672, 0.0, 0.0], [0.0, 13.008, 0.0], [-0.233, 3.064, 43.995]], "species": ["Si", "Si", "Si", "Si", "Si", "Si", "Si", "Si", "Si", "Si", "Si", "Si", "Zr", "Zr", "Zr", "Zr", "Zr", "Zr", "Zr", "Zr", "Zr", "Zr", "Zr", "Zr", "Ga", "Sb", "Sb", "Sb", "Sb", "Sb", "Ga", "Ga", "Ga", "Ga", "Sb", "Ga", "Ga", "Sb", "Sb", "Sb", "Sb", "Sb", "Sb", "Ga", "Ga", "Ga", "Ga", "Ga", "Ga", "Sb", "Sb", "Sb", "Sb", "Sb", "Sb", "Ga", "Ga", "Ga", "Ga", "Ga", "Ga", "Sb", "Sb", "Sb", "Sb", "Sb", "Sb", "Ga", "Ga", "Ga", "Ga", "Ga", "Ga", "Sb", "Sb", "Sb", "Sb", "Sb", "Sb", "Ga", "Ga", "Ga", "Ga", "Ga", "Ga", "Sb", "Sb", "Sb", "Sb", "Sb", "Sb", "Ga", "Ga", "Ga", "Ga", "Ga", "Ga", "Sb", "Sb", "Sb", "Sb", "Sb", "Sb", "Ga", "Ga", "Ga", "Ga", "Ga", "Ga", "Sb", "Sb", "Sb", "Sb", "Sb", "Sb", "Ga", "Ga", "Ga", "Ga", "Ga", "Ga", "Zr", "Sb", "Sb", "Sb", "Ga", "Sb", "Sb", "Sb", "Ga", "Ga", "Ga", "Ga", "Ga", "Zr", "Zr", "Zr", "Zr", "Zr", "Zr", "Zr", "Zr", "Zr", "Zr", "Zr", "Zr", "Si", "Si", "Si", "Si", "Si", "Si", "Si", "Si", "Si", "Si", "Si", "Si", "Zr", "Zr", "Zr", "Zr", "Zr", "Zr", "Zr", "Zr", "Zr", "Zr", "Zr", "Zr", "Si", "Si", "Si", "Si", "Si", "Si", "Si", "Si", "Si", "Si", "Si", "Si", "Zr", "Zr", "Zr", "Zr", "Zr", "Zr", "Zr", "Zr", "Zr", "Zr", "Zr", "Zr", "Si", "Si", "Si", "Si", "Si", "Si", "Si", "Si", "Si", "Si", "Si", "Si", "Zr", "Zr", "Zr", "Zr", "Zr", "Zr", "Zr", "Zr", "Zr", "Zr", "Zr", "Zr"], "cartesian_positions_angstrom": [[1.071, 10.417, -17.191], [1.093, 3.918, -17.147], [6.849, 12.613, -17.136], [6.844, 6.112, -17.133], [4.022, 8.27, -17.144], [3.994, 1.767, -17.095], [1.739, 8.172, -16.591], [7.471, 10.32, -16.553], [4.583, 6.003, -16.547], [7.505, 3.808, -16.515], [1.723, 1.675, -16.49], [4.602, 12.516, -16.488], [0.373, 6.055, -15.712], [0.368, 12.547, -15.697], [3.248, 10.393, -15.684], [3.244, 3.913, -15.582], [6.159, 1.704, -15.499], [6.126, 8.22, -15.412], [0.308, 9.248, -14.634], [6.104, 4.987, -14.607], [3.241, 7.213, -14.568], [6.163, 11.481, -14.533], [3.227, 0.664, -14.465], [0.388, 2.873, -14.458], [7.834, 6.912, -13.386], [1.665, 11.43, -13.346], [7.887, 0.55, -13.201], [1.81, 5.112, -13.173], [4.584, 2.928, -13.123], [4.303, 9.707, -13.044], [7.083, 9.281, -12.493], [5.248, 0.211, -12.44], [1.438, 7.847, -12.45], [7.298, 3.69, -12.391], [5.333, 6.82, -12.385], [2.008, 1.974, -11.971], [2.5, 10.754, -10.929], [2.169, 4.126, -10.208], [2.219, 0.133, -9.895], [6.354, 0.46, -9.851], [2.079, 8.402, -9.906], [6.582, 9.783, -9.908], [6.588, 3.445, -9.829], [4.481, 8.655, -8.631], [4.298, 4.277, -8.611], [0.1, 4.218, -8.5], [8.544, 8.708, -8.465], [-0.003, -0.006, -8.437], [4.288, 0.077, -8.238], [4.312, 2.266, -6.822], [4.389, 6.481, -7.025], [4.318, 10.793, -6.912], [0.028, 2.139, -6.852], [-0.034, 6.464, -6.983], [0.006, 10.844, -6.877], [6.504, 10.84, -5.366], [6.504, 2.168, -5.366], [6.504, 6.504, -5.366], [2.168, 10.84, -5.366], [2.168, 2.168, -5.366], [2.168, 6.504, -5.366], [6.504, 13.008, -3.833], [6.504, 4.336, -3.833], [6.504, 8.672, -3.833], [2.168, 13.008, -3.833], [2.168, 4.336, -3.833], [2.168, 8.672, -3.833], [0.0, 8.672, -2.3], [0.0, 0.0, -2.3], [0.0, 4.336, -2.3], [4.336, 8.672, -2.3], [4.336, 0.0, -2.3], [4.336, 4.336, -2.3], [0.0, 10.84, -0.766], [0.0, 2.168, -0.766], [0.0, 6.504, -0.766], [4.336, 10.84, -0.766], [4.336, 2.168, -0.766], [4.336, 6.504, -0.766], [2.168, 6.504, 0.766], [2.168, 10.84, 0.766], [2.168, 2.168, 0.766], [6.504, 6.504, 0.766], [6.504, 10.84, 0.766], [6.504, 2.168, 0.766], [2.168, 8.672, 2.3], [2.168, 13.008, 2.3], [2.168, 4.336, 2.3], [6.504, 8.672, 2.3], [6.504, 13.008, 2.3], [6.504, 4.336, 2.3], [4.336, 4.336, 3.833], [4.336, 8.672, 3.833], [4.336, 0.0, 3.833], [0.0, 4.336, 3.833], [0.0, 8.672, 3.833], [0.0, 0.0, 3.833], [4.336, 6.504, 5.366], [4.336, 10.84, 5.366], [4.336, 2.168, 5.366], [0.0, 6.504, 5.366], [0.0, 10.84, 5.366], [0.0, 2.168, 5.366], [6.483, 2.167, 6.806], [6.495, 6.555, 6.957], [6.552, 10.731, 6.894], [2.194, 2.173, 6.92], [2.176, 6.577, 6.951], [2.114, 10.876, 6.919], [6.492, 0.008, 8.296], [6.542, 4.252, 8.37], [2.362, 4.362, 8.44], [2.052, 0.028, 8.519], [2.168, 8.77, 8.542], [6.499, 8.682, 8.625], [4.323, 12.186, 9.544], [0.25, 3.389, 9.603], [4.313, 9.717, 9.822], [8.512, 0.431, 10.03], [0.039, 8.606, 10.189], [4.418, 4.16, 10.212], [6.699, 2.475, 10.856], [4.752, 6.473, 11.61], [8.138, 10.931, 11.63], [2.03, 2.295, 11.808], [1.012, 7.104, 11.94], [5.046, 0.172, 11.923], [8.018, 4.769, 11.97], [4.24, 9.414, 12.511], [4.517, 2.779, 12.62], [7.693, 0.538, 12.642], [7.106, 7.208, 12.671], [1.957, 4.814, 12.71], [1.832, 11.254, 12.832], [6.007, 11.286, 13.911], [0.1, 9.08, 13.912], [2.993, 7.013, 13.926], [5.833, 4.822, 13.941], [2.982, 0.508, 13.98], [0.114, 2.677, 13.99], [5.927, 1.52, 14.824], [0.093, 5.863, 14.838], [0.161, 12.338, 14.946], [3.028, 3.657, 14.962], [5.87, 8.076, 14.982], [3.018, 10.198, 15.035], [4.402, 12.305, 15.898], [4.343, 5.815, 15.921], [7.226, 3.638, 15.914], [1.461, 7.962, 15.923], [7.278, 10.135, 15.922], [1.477, 1.47, 15.954], [6.631, 5.922, 16.484], [6.659, 12.43, 16.483], [0.84, 3.77, 16.496], [3.778, 1.563, 16.502], [0.854, 10.234, 16.534], [3.731, 8.077, 16.536], [2.246, 12.363, 17.528], [2.214, 5.86, 17.526], [8.003, 1.532, 17.515], [5.132, 10.201, 17.529], [8.0, 8.024, 17.525], [5.115, 3.695, 17.521], [5.132, 0.439, 18.553], [5.123, 6.944, 18.554], [2.231, 2.617, 18.544], [8.015, 11.287, 18.552], [2.231, 9.113, 18.566], [8.002, 4.782, 18.552], [3.754, 11.34, 19.567], [3.746, 4.839, 19.561], [0.861, 0.505, 19.556], [6.644, 9.173, 19.567], [0.855, 7.002, 19.564], [6.638, 2.67, 19.56], [4.375, 2.568, 20.157], [4.381, 9.069, 20.164], [1.482, 4.735, 20.16], [7.271, 0.402, 20.16], [1.489, 11.242, 20.162], [7.266, 6.902, 20.166], [3.006, 0.456, 21.161], [3.007, 6.955, 21.165], [0.114, 2.624, 21.162], [5.902, 11.294, 21.162], [0.12, 9.124, 21.164], [5.895, 4.79, 21.165], [5.896, 1.54, 22.198], [5.9, 8.038, 22.203], [3.005, 3.707, 22.199], [0.116, 12.379, 22.197], [3.008, 10.205, 22.201], [0.114, 5.872, 22.203], [4.381, 12.326, 23.193], [4.379, 5.816, 23.208], [1.484, 1.486, 23.204], [7.271, 10.152, 23.2], [1.486, 7.98, 23.208], [7.265, 3.654, 23.207], [3.749, 1.591, 23.797], [3.754, 8.08, 23.801], [0.859, 3.756, 23.805], [6.639, 12.424, 23.799], [0.859, 10.257, 23.795], [6.642, 5.92, 23.814], [2.241, 12.366, 24.794], [2.242, 5.856, 24.826], [8.0, 1.534, 24.804], [5.124, 10.196, 24.795], [8.01, 8.033, 24.821], [5.116, 3.699, 24.82], [5.118, 0.455, 25.834], [5.124, 6.943, 25.859], [2.24, 2.621, 25.841], [8.0, 11.275, 25.837], [2.239, 9.112, 25.818], [8.016, 4.772, 25.852]]}, "structure_relaxed_in_r2scan": {"lattice_angstrom": [[8.672, 0.0, 0.0], [0.0, 13.008, 0.0], [-0.231, 3.045, 43.954]], "species": ["Si", "Si", "Si", "Si", "Si", "Si", "Si", "Si", "Si", "Si", "Si", "Si", "Zr", "Zr", "Zr", "Zr", "Zr", "Zr", "Zr", "Zr", "Zr", "Zr", "Zr", "Zr", "Ga", "Sb", "Sb", "Sb", "Sb", "Sb", "Ga", "Ga", "Ga", "Ga", "Sb", "Ga", "Ga", "Sb", "Sb", "Sb", "Sb", "Sb", "Sb", "Ga", "Ga", "Ga", "Ga", "Ga", "Ga", "Sb", "Sb", "Sb", "Sb", "Sb", "Sb", "Ga", "Ga", "Ga", "Ga", "Ga", "Ga", "Sb", "Sb", "Sb", "Sb", "Sb", "Sb", "Ga", "Ga", "Ga", "Ga", "Ga", "Ga", "Sb", "Sb", "Sb", "Sb", "Sb", "Sb", "Ga", "Ga", "Ga", "Ga", "Ga", "Ga", "Sb", "Sb", "Sb", "Sb", "Sb", "Sb", "Ga", "Ga", "Ga", "Ga", "Ga", "Ga", "Sb", "Sb", "Sb", "Sb", "Sb", "Sb", "Ga", "Ga", "Ga", "Ga", "Ga", "Ga", "Sb", "Sb", "Sb", "Sb", "Sb", "Sb", "Ga", "Ga", "Ga", "Ga", "Ga", "Ga", "Zr", "Sb", "Sb", "Sb", "Ga", "Sb", "Sb", "Sb", "Ga", "Ga", "Ga", "Ga", "Ga", "Zr", "Zr", "Zr", "Zr", "Zr", "Zr", "Zr", "Zr", "Zr", "Zr", "Zr", "Zr", "Si", "Si", "Si", "Si", "Si", "Si", "Si", "Si", "Si", "Si", "Si", "Si", "Zr", "Zr", "Zr", "Zr", "Zr", "Zr", "Zr", "Zr", "Zr", "Zr", "Zr", "Zr", "Si", "Si", "Si", "Si", "Si", "Si", "Si", "Si", "Si", "Si", "Si", "Si", "Zr", "Zr", "Zr", "Zr", "Zr", "Zr", "Zr", "Zr", "Zr", "Zr", "Zr", "Zr", "Si", "Si", "Si", "Si", "Si", "Si", "Si", "Si", "Si", "Si", "Si", "Si", "Zr", "Zr", "Zr", "Zr", "Zr", "Zr", "Zr", "Zr", "Zr", "Zr", "Zr", "Zr"], "cartesian_positions_angstrom": [[1.07, 10.45, -17.201], [1.1, 3.956, -17.154], [6.85, 12.635, -17.154], [6.852, 6.146, -17.143], [4.033, 8.3, -17.146], [3.986, 1.804, -17.114], [1.742, 8.198, -16.593], [7.477, 10.335, -16.533], [4.59, 6.012, -16.536], [7.516, 3.835, -16.515], [1.719, 1.702, -16.487], [4.605, 12.549, -16.475], [0.362, 6.08, -15.7], [0.355, 12.559, -15.697], [3.24, 10.414, -15.707], [3.236, 3.933, -15.567], [6.155, 1.719, -15.543], [6.142, 8.209, -15.386], [0.33, 9.255, -14.617], [6.114, 4.99, -14.609], [3.226, 7.235, -14.589], [6.136, 11.487, -14.526], [3.186, 0.7, -14.47], [0.379, 2.88, -14.451], [7.851, 6.917, -13.372], [1.687, 11.45, -13.364], [7.791, 0.59, -13.258], [1.785, 5.139, -13.18], [4.621, 2.904, -13.194], [4.29, 9.694, -13.084], [7.079, 9.301, -12.506], [5.193, 0.152, -12.367], [1.476, 7.817, -12.47], [7.26, 3.656, -12.393], [5.369, 6.839, -12.387], [1.971, 1.953, -11.966], [2.479, 10.715, -10.92], [2.188, 4.124, -10.214], [2.239, 0.11, -9.888], [6.363, 0.512, -9.835], [2.078, 8.345, -9.909], [6.569, 9.758, -9.908], [6.569, 3.463, -9.824], [4.484, 8.644, -8.616], [4.287, 4.265, -8.574], [0.106, 4.215, -8.505], [8.538, 8.689, -8.471], [0.0, -0.018, -8.437], [4.305, 0.07, -8.22], [4.313, 2.258, -6.81], [4.381, 6.476, -7.004], [4.32, 10.782, -6.91], [0.031, 2.138, -6.862], [-0.03, 6.453, -6.976], [0.005, 10.824, -6.882], [6.504, 10.84, -5.366], [6.504, 2.168, -5.366], [6.504, 6.504, -5.366], [2.168, 10.84, -5.366], [2.168, 2.168, -5.366], [2.168, 6.504, -5.366], [6.504, 13.008, -3.833], [6.504, 4.336, -3.833], [6.504, 8.672, -3.833], [2.168, 13.008, -3.833], [2.168, 4.336, -3.833], [2.168, 8.672, -3.833], [0.0, 8.672, -2.3], [0.0, 0.0, -2.3], [0.0, 4.336, -2.3], [4.336, 8.672, -2.3], [4.336, 0.0, -2.3], [4.336, 4.336, -2.3], [0.0, 10.84, -0.766], [0.0, 2.168, -0.766], [0.0, 6.504, -0.766], [4.336, 10.84, -0.766], [4.336, 2.168, -0.766], [4.336, 6.504, -0.766], [2.168, 6.504, 0.766], [2.168, 10.84, 0.766], [2.168, 2.168, 0.766], [6.504, 6.504, 0.766], [6.504, 10.84, 0.766], [6.504, 2.168, 0.766], [2.168, 8.672, 2.3], [2.168, 13.008, 2.3], [2.168, 4.336, 2.3], [6.504, 8.672, 2.3], [6.504, 13.008, 2.3], [6.504, 4.336, 2.3], [4.336, 4.336, 3.833], [4.336, 8.672, 3.833], [4.336, 0.0, 3.833], [0.0, 4.336, 3.833], [0.0, 8.672, 3.833], [0.0, 0.0, 3.833], [4.336, 6.504, 5.366], [4.336, 10.84, 5.366], [4.336, 2.168, 5.366], [0.0, 6.504, 5.366], [0.0, 10.84, 5.366], [0.0, 2.168, 5.366], [6.483, 2.179, 6.82], [6.493, 6.562, 6.961], [6.553, 10.724, 6.884], [2.187, 2.17, 6.903], [2.172, 6.587, 6.942], [2.117, 10.886, 6.925], [6.466, -0.018, 8.265], [6.512, 4.266, 8.396], [2.335, 4.353, 8.424], [2.02, 0.048, 8.521], [2.165, 8.766, 8.54], [6.486, 8.687, 8.632], [4.301, 12.214, 9.557], [0.247, 3.364, 9.626], [4.301, 9.732, 9.852], [8.446, 0.367, 10.03], [0.035, 8.568, 10.183], [4.382, 4.072, 10.156], [6.713, 2.498, 10.947], [4.704, 6.411, 11.574], [8.15, 10.92, 11.634], [2.025, 2.257, 11.818], [0.99, 7.102, 12.0], [5.078, 0.189, 11.95], [8.008, 4.764, 12.006], [4.213, 9.426, 12.545], [4.496, 2.834, 12.638], [7.738, 0.543, 12.655], [7.047, 7.219, 12.694], [1.942, 4.784, 12.776], [1.863, 11.256, 12.828], [6.033, 11.279, 13.93], [0.1, 9.104, 13.928], [3.034, 6.998, 13.924], [5.837, 4.827, 13.962], [2.965, 0.505, 13.995], [0.118, 2.676, 14.002], [5.921, 1.502, 14.815], [0.075, 5.868, 14.839], [0.178, 12.332, 14.985], [3.037, 3.657, 15.005], [5.892, 8.086, 15.033], [3.019, 10.198, 15.076], [4.413, 12.302, 15.905], [4.358, 5.825, 15.939], [7.231, 3.636, 15.923], [1.482, 7.964, 15.925], [7.297, 10.146, 15.942], [1.487, 1.487, 15.97], [6.644, 5.932, 16.515], [6.673, 12.452, 16.51], [0.847, 3.788, 16.518], [3.79, 1.576, 16.52], [0.868, 10.243, 16.568], [3.74, 8.085, 16.569], [2.258, 12.374, 17.528], [2.227, 5.87, 17.539], [8.016, 1.548, 17.526], [5.138, 10.217, 17.523], [8.012, 8.038, 17.53], [5.118, 3.714, 17.532], [5.14, 0.45, 18.571], [5.136, 6.951, 18.576], [2.242, 2.626, 18.552], [8.029, 11.301, 18.576], [2.244, 9.119, 18.591], [8.017, 4.794, 18.568], [3.76, 11.348, 19.562], [3.749, 4.846, 19.562], [0.868, 0.514, 19.551], [6.648, 9.183, 19.561], [0.859, 7.01, 19.561], [6.642, 2.679, 19.554], [4.381, 2.557, 20.161], [4.389, 9.057, 20.17], [1.49, 4.721, 20.168], [7.28, 0.392, 20.165], [1.498, 11.232, 20.165], [7.274, 6.893, 20.173], [3.007, 0.449, 21.147], [3.004, 6.947, 21.156], [0.115, 2.613, 21.152], [5.903, 11.288, 21.151], [0.121, 9.116, 21.148], [5.896, 4.78, 21.153], [5.896, 1.533, 22.19], [5.899, 8.03, 22.2], [3.006, 3.698, 22.194], [0.115, 12.368, 22.192], [3.008, 10.201, 22.195], [0.116, 5.863, 22.198], [4.385, 12.316, 23.172], [4.386, 5.808, 23.183], [1.49, 1.47, 23.181], [7.277, 10.14, 23.177], [1.492, 7.97, 23.185], [7.27, 3.642, 23.184], [3.749, 1.598, 23.788], [3.755, 8.089, 23.785], [0.862, 3.758, 23.794], [6.639, 12.432, 23.788], [0.861, 10.266, 23.782], [6.645, 5.923, 23.798], [2.248, 12.37, 24.764], [2.246, 5.866, 24.783], [8.01, 1.538, 24.765], [5.131, 10.201, 24.758], [8.021, 8.037, 24.778], [5.122, 3.71, 24.783], [5.12, 0.47, 25.816], [5.129, 6.955, 25.827], [2.245, 2.631, 25.83], [8.004, 11.282, 25.807], [2.243, 9.124, 25.799], [8.024, 4.78, 25.832]]}}, {"contact_face": "(100)", "contact_strains_percent": [-0.7, -6.1], "area_angstrom2": 112.8, "formula": "Ga48Sb56Si48Zr61", "electron_barrier_eV": 0.45, "hole_barrier_eV": 0.08, "interface_energy_J_per_m2": 1.02, "k_mesh": [4, 2, 1], "largest_force_eV_per_angstrom": 0.11, "relaxation_settled": true, "thickest_mixed_layer_angstrom": 0.7, "contact_atoms": 109, "contact_atoms_over_3.6_angstrom_from_the_semiconductors": 84, "structure_from_the_learned_potential": {"lattice_angstrom": [[4.336, 4.336, 0.0], [-13.008, 13.008, 0.0], [-3.667, 5.073, 43.17]], "species": ["Si", "Si", "Si", "Si", "Si", "Si", "Si", "Si", "Si", "Si", "Si", "Si", "Zr", "Zr", "Zr", "Zr", "Zr", "Zr", "Zr", "Zr", "Zr", "Zr", "Zr", "Zr", "Sb", "Sb", "Sb", "Ga", "Ga", "Sb", "Ga", "Ga", "Ga", "Sb", "Sb", "Sb", "Ga", "Sb", "Sb", "Sb", "Sb", "Sb", "Sb", "Ga", "Ga", "Ga", "Ga", "Ga", "Ga", "Sb", "Sb", "Sb", "Sb", "Sb", "Sb", "Ga", "Ga", "Ga", "Ga", "Ga", "Ga", "Sb", "Sb", "Sb", "Sb", "Sb", "Sb", "Ga", "Ga", "Ga", "Ga", "Ga", "Ga", "Sb", "Sb", "Sb", "Sb", "Sb", "Sb", "Ga", "Ga", "Ga", "Ga", "Ga", "Ga", "Sb", "Sb", "Sb", "Sb", "Sb", "Sb", "Ga", "Ga", "Ga", "Ga", "Ga", "Ga", "Sb", "Sb", "Sb", "Sb", "Sb", "Sb", "Ga", "Ga", "Ga", "Ga", "Ga", "Ga", "Sb", "Sb", "Sb", "Sb", "Sb", "Sb", "Ga", "Ga", "Ga", "Ga", "Ga", "Ga", "Sb", "Sb", "Sb", "Zr", "Sb", "Sb", "Sb", "Sb", "Zr", "Zr", "Zr", "Zr", "Zr", "Zr", "Zr", "Zr", "Zr", "Zr", "Zr", "Zr", "Si", "Si", "Si", "Si", "Si", "Si", "Si", "Si", "Si", "Si", "Si", "Si", "Zr", "Zr", "Zr", "Zr", "Zr", "Zr", "Zr", "Zr", "Zr", "Zr", "Zr", "Zr", "Si", "Si", "Si", "Si", "Si", "Si", "Si", "Si", "Si", "Si", "Si", "Si", "Zr", "Zr", "Zr", "Zr", "Zr", "Zr", "Zr", "Zr", "Zr", "Zr", "Zr", "Zr", "Si", "Si", "Si", "Si", "Si", "Si", "Si", "Si", "Si", "Si", "Si", "Si", "Zr", "Zr", "Zr", "Zr", "Zr", "Zr", "Zr", "Zr", "Zr", "Zr", "Zr", "Zr"], "cartesian_positions_angstrom": [[-4.909, 11.732, -17.071], [-5.588, 6.651, -17.048], [-8.546, 12.436, -17.044], [-12.118, 13.15, -17.034], [1.597, 5.214, -17.007], [-1.962, 5.897, -16.972], [-0.67, 1.952, -16.481], [-3.553, 7.697, -16.485], [-7.21, 8.435, -16.498], [-10.099, 14.215, -16.482], [-6.5, 13.504, -16.488], [0.058, 7.012, -16.458], [-3.281, 10.169, -15.555], [-6.921, 10.897, -15.532], [3.219, 3.652, -15.502], [-10.543, 11.601, -15.394], [-3.99, 5.119, -15.358], [-0.311, 4.384, -15.195], [-5.407, 8.006, -14.587], [1.88, 6.574, -14.534], [-4.707, 13.076, -14.552], [-8.341, 13.734, -14.539], [-1.764, 7.229, -14.513], [1.088, 1.474, -14.517], [-5.139, 10.535, -13.169], [-1.705, 9.704, -13.039], [-8.299, 16.254, -12.988], [1.799, 3.988, -12.996], [-2.296, 4.664, -12.964], [-8.47, 11.188, -12.923], [-10.287, 13.277, -12.522], [-6.474, 14.119, -12.504], [-7.295, 7.824, -12.471], [0.032, 6.116, -12.395], [-3.788, 6.934, -12.398], [-0.514, 2.554, -12.33], [-6.613, 10.843, -10.946], [2.202, 3.706, -10.154], [-2.187, 4.974, -9.984], [-2.14, 7.96, -9.924], [-6.469, 13.244, -9.928], [-10.75, 13.762, -9.934], [-6.578, 8.458, -9.901], [4.313, 4.397, -8.585], [0.022, 4.31, -8.579], [-4.304, 4.274, -8.46], [-4.269, 8.526, -8.431], [-8.652, 13.166, -8.412], [-8.673, 8.698, -8.359], [-8.676, 10.924, -6.912], [-8.632, 15.303, -6.887], [-4.377, 6.413, -6.86], [-4.351, 10.782, -6.928], [-0.042, 2.185, -6.955], [0.064, 6.44, -6.928], [-2.168, 10.84, -5.366], [-6.504, 10.84, -5.366], [-2.168, 2.168, -5.366], [-2.168, 6.504, -5.366], [-10.84, 10.84, -5.366], [2.168, 2.168, -5.366], [-6.504, 8.672, -3.833], [-6.504, 13.008, -3.833], [-2.168, 4.336, -3.833], [-2.168, 8.672, -3.833], [-10.84, 13.008, -3.833], [2.168, 4.336, -3.833], [-4.336, 4.336, -2.3], [-4.336, 8.672, -2.3], [0.0, 0.0, -2.3], [0.0, 4.336, -2.3], [-8.672, 8.672, -2.3], [-8.672, 13.008, -2.3], [-4.336, 6.504, -0.766], [-4.336, 10.84, -0.766], [0.0, 2.168, -0.766], [0.0, 6.504, -0.766], [-8.672, 10.84, -0.766], [-8.672, 15.176, -0.766], [-2.168, 2.168, 0.766], [-2.168, 6.504, 0.766], [-10.84, 10.84, 0.766], [2.168, 2.168, 0.766], [-6.504, 6.504, 0.766], [-6.504, 10.84, 0.766], [-2.168, 4.336, 2.3], [-2.168, 8.672, 2.3], [-10.84, 13.008, 2.3], [2.168, 4.336, 2.3], [-6.504, 8.672, 2.3], [-6.504, 13.008, 2.3], [0.0, 0.0, 3.833], [0.0, 4.336, 3.833], [-8.672, 8.672, 3.833], [-8.672, 13.008, 3.833], [-4.336, 4.336, 3.833], [-4.336, 8.672, 3.833], [0.0, 2.168, 5.366], [0.0, 6.504, 5.366], [-8.672, 10.84, 5.366], [-8.672, 15.176, 5.366], [-4.336, 6.504, 5.366], [-4.336, 10.84, 5.366], [-10.844, 10.842, 6.89], [2.164, 2.084, 6.894], [-6.494, 6.528, 6.974], [-6.496, 10.909, 6.88], [-2.175, 2.162, 6.897], [-2.176, 6.46, 6.964], [-6.958, 13.011, 8.405], [-10.457, 12.938, 8.411], [2.187, 4.304, 8.392], [-2.006, 8.678, 8.477], [-6.411, 8.803, 8.478], [-2.196, 4.269, 8.526], [-8.816, 9.09, 9.513], [-8.457, 17.042, 9.62], [0.003, 4.195, 10.0], [-4.261, 4.31, 10.298], [-2.673, 8.96, 11.007], [-5.875, 9.295, 11.097], [-9.284, 11.431, 11.135], [-8.752, 14.821, 11.169], [0.735, 1.861, 11.266], [-6.585, 12.821, 11.325], [-4.416, 6.855, 11.73], [-3.839, 11.935, 11.847], [-0.802, 6.123, 11.84], [2.421, 5.382, 11.92], [-0.49, 8.706, 13.151], [-1.084, 3.576, 13.2], [-7.643, 10.181, 13.27], [-4.057, 9.445, 13.286], [2.532, 2.86, 13.303], [-6.859, 15.337, 13.328], [-8.974, 13.069, 14.044], [-6.229, 7.294, 14.159], [-2.632, 6.537, 14.171], [0.262, 0.772, 14.218], [-5.514, 12.375, 14.29], [0.941, 5.815, 14.326], [-2.933, 4.093, 15.126], [-2.196, 9.18, 15.179], [0.702, 3.349, 15.227], [-5.811, 9.898, 15.236], [-9.391, 10.653, 15.257], [-8.685, 15.68, 15.267], [-10.702, 14.569, 15.753], [-4.229, 8.114, 15.769], [-0.648, 7.414, 15.77], [-7.111, 13.923, 15.807], [-1.338, 2.324, 15.784], [-7.826, 8.844, 15.802], [-11.031, 12.164, 16.844], [-7.417, 11.449, 16.845], [2.674, 4.192, 16.827], [-4.545, 5.655, 16.791], [-0.956, 4.923, 16.804], [-3.81, 10.712, 16.817], [-8.874, 14.327, 17.84], [-5.252, 13.612, 17.836], [0.518, 2.028, 17.811], [-2.384, 7.828, 17.814], [1.222, 7.098, 17.796], [-5.979, 8.549, 17.827], [-9.268, 11.73, 18.871], [-5.654, 11.005, 18.862], [-8.558, 16.784, 18.859], [-2.787, 5.218, 18.834], [0.824, 4.494, 18.841], [-2.048, 10.282, 18.843], [-10.866, 13.487, 19.44], [-7.24, 12.768, 19.446], [2.854, 5.539, 19.416], [-4.361, 6.982, 19.423], [-0.759, 6.26, 19.412], [-3.629, 12.044, 19.434], [-6.923, 15.225, 20.471], [-7.639, 10.164, 20.469], [2.459, 2.939, 20.457], [-0.431, 8.716, 20.448], [-1.162, 3.659, 20.447], [-4.03, 9.439, 20.458], [-9.09, 13.056, 21.467], [-5.468, 12.331, 21.469], [0.288, 0.771, 21.454], [-2.598, 6.551, 21.45], [1.007, 5.828, 21.445], [-6.198, 7.273, 21.459], [-9.405, 10.597, 22.498], [-5.792, 9.874, 22.493], [-8.7, 15.658, 22.488], [-2.928, 4.099, 22.478], [0.683, 3.373, 22.475], [-2.19, 9.158, 22.487], [-10.732, 14.618, 23.059], [-7.098, 13.89, 23.07], [-1.346, 2.335, 23.052], [-4.214, 8.114, 23.069], [-0.614, 7.39, 23.056], [-7.816, 8.832, 23.076], [-11.042, 12.155, 24.089], [-7.405, 11.426, 24.108], [2.664, 4.213, 24.082], [-4.544, 5.658, 24.104], [-0.945, 4.934, 24.081], [-3.809, 10.715, 24.107], [-8.875, 14.322, 25.082], [-5.242, 13.596, 25.103], [0.496, 2.046, 25.076], [-2.364, 7.83, 25.09], [1.229, 7.101, 25.087], [-5.965, 8.553, 25.108]]}, "structure_relaxed_in_r2scan": {"lattice_angstrom": [[4.336, 4.336, 0.0], [-13.008, 13.008, 0.0], [-3.679, 5.072, 43.132]], "species": ["Si", "Si", "Si", "Si", "Si", "Si", "Si", "Si", "Si", "Si", "Si", "Si", "Zr", "Zr", "Zr", "Zr", "Zr", "Zr", "Zr", "Zr", "Zr", "Zr", "Zr", "Zr", "Sb", "Sb", "Sb", "Ga", "Ga", "Sb", "Ga", "Ga", "Ga", "Sb", "Sb", "Sb", "Ga", "Sb", "Sb", "Sb", "Sb", "Sb", "Sb", "Ga", "Ga", "Ga", "Ga", "Ga", "Ga", "Sb", "Sb", "Sb", "Sb", "Sb", "Sb", "Ga", "Ga", "Ga", "Ga", "Ga", "Ga", "Sb", "Sb", "Sb", "Sb", "Sb", "Sb", "Ga", "Ga", "Ga", "Ga", "Ga", "Ga", "Sb", "Sb", "Sb", "Sb", "Sb", "Sb", "Ga", "Ga", "Ga", "Ga", "Ga", "Ga", "Sb", "Sb", "Sb", "Sb", "Sb", "Sb", "Ga", "Ga", "Ga", "Ga", "Ga", "Ga", "Sb", "Sb", "Sb", "Sb", "Sb", "Sb", "Ga", "Ga", "Ga", "Ga", "Ga", "Ga", "Sb", "Sb", "Sb", "Sb", "Sb", "Sb", "Ga", "Ga", "Ga", "Ga", "Ga", "Ga", "Sb", "Sb", "Sb", "Zr", "Sb", "Sb", "Sb", "Sb", "Zr", "Zr", "Zr", "Zr", "Zr", "Zr", "Zr", "Zr", "Zr", "Zr", "Zr", "Zr", "Si", "Si", "Si", "Si", "Si", "Si", "Si", "Si", "Si", "Si", "Si", "Si", "Zr", "Zr", "Zr", "Zr", "Zr", "Zr", "Zr", "Zr", "Zr", "Zr", "Zr", "Zr", "Si", "Si", "Si", "Si", "Si", "Si", "Si", "Si", "Si", "Si", "Si", "Si", "Zr", "Zr", "Zr", "Zr", "Zr", "Zr", "Zr", "Zr", "Zr", "Zr", "Zr", "Zr", "Si", "Si", "Si", "Si", "Si", "Si", "Si", "Si", "Si", "Si", "Si", "Si", "Zr", "Zr", "Zr", "Zr", "Zr", "Zr", "Zr", "Zr", "Zr", "Zr", "Zr", "Zr"], "cartesian_positions_angstrom": [[-4.891, 11.732, -17.084], [-5.567, 6.648, -17.072], [-8.521, 12.446, -17.083], [-12.108, 13.161, -17.075], [1.608, 5.206, -17.04], [-1.94, 5.892, -17.021], [-0.674, 1.937, -16.485], [-3.534, 7.7, -16.476], [-7.197, 8.44, -16.477], [-10.088, 14.212, -16.473], [-6.491, 13.493, -16.466], [0.072, 7.013, -16.463], [-3.271, 10.182, -15.571], [-6.914, 10.9, -15.554], [3.23, 3.662, -15.531], [-10.522, 11.607, -15.48], [-3.953, 5.118, -15.436], [-0.309, 4.387, -15.265], [-5.382, 8.002, -14.58], [1.874, 6.576, -14.544], [-4.705, 13.079, -14.523], [-8.338, 13.754, -14.523], [-1.738, 7.197, -14.511], [1.087, 1.487, -14.534], [-5.139, 10.524, -13.173], [-1.653, 9.667, -13.097], [-8.223, 16.271, -13.085], [1.791, 3.977, -13.005], [-2.276, 4.67, -12.928], [-8.531, 11.235, -12.979], [-10.307, 13.497, -12.486], [-6.498, 14.051, -12.479], [-7.26, 7.794, -12.498], [0.055, 6.142, -12.384], [-3.752, 6.953, -12.388], [-0.527, 2.541, -12.349], [-6.677, 10.84, -10.95], [2.208, 3.683, -10.143], [-2.208, 4.969, -9.943], [-2.142, 7.944, -9.864], [-6.487, 13.23, -9.903], [-10.764, 13.763, -9.878], [-6.593, 8.436, -9.921], [4.306, 4.382, -8.564], [0.01, 4.297, -8.571], [-4.315, 4.281, -8.419], [-4.286, 8.542, -8.424], [-8.658, 13.149, -8.375], [-8.68, 8.68, -8.354], [-8.68, 10.906, -6.905], [-8.63, 15.295, -6.867], [-4.385, 6.428, -6.848], [-4.354, 10.777, -6.918], [-0.042, 2.178, -6.941], [0.065, 6.434, -6.919], [-2.168, 10.84, -5.366], [-6.504, 10.84, -5.366], [-2.168, 2.168, -5.366], [-2.168, 6.504, -5.366], [-10.84, 10.84, -5.366], [2.168, 2.168, -5.366], [-6.504, 8.672, -3.833], [-6.504, 13.008, -3.833], [-2.168, 4.336, -3.833], [-2.168, 8.672, -3.833], [-10.84, 13.008, -3.833], [2.168, 4.336, -3.833], [-4.336, 4.336, -2.3], [-4.336, 8.672, -2.3], [0.0, 0.0, -2.3], [0.0, 4.336, -2.3], [-8.672, 8.672, -2.3], [-8.672, 13.008, -2.3], [-4.336, 6.504, -0.766], [-4.336, 10.84, -0.766], [0.0, 2.168, -0.766], [0.0, 6.504, -0.766], [-8.672, 10.84, -0.766], [-8.672, 15.176, -0.766], [-2.168, 2.168, 0.766], [-2.168, 6.504, 0.766], [-10.84, 10.84, 0.766], [2.168, 2.168, 0.766], [-6.504, 6.504, 0.766], [-6.504, 10.84, 0.766], [-2.168, 4.336, 2.3], [-2.168, 8.672, 2.3], [-10.84, 13.008, 2.3], [2.168, 4.336, 2.3], [-6.504, 8.672, 2.3], [-6.504, 13.008, 2.3], [0.0, 0.0, 3.833], [0.0, 4.336, 3.833], [-8.672, 8.672, 3.833], [-8.672, 13.008, 3.833], [-4.336, 4.336, 3.833], [-4.336, 8.672, 3.833], [0.0, 2.168, 5.366], [0.0, 6.504, 5.366], [-8.672, 10.84, 5.366], [-8.672, 15.176, 5.366], [-4.336, 6.504, 5.366], [-4.336, 10.84, 5.366], [-10.843, 10.813, 6.88], [2.162, 2.103, 6.896], [-6.498, 6.531, 6.957], [-6.503, 10.903, 6.876], [-2.17, 2.141, 6.892], [-2.175, 6.472, 6.94], [-7.015, 12.994, 8.411], [-10.397, 12.927, 8.372], [2.23, 4.306, 8.434], [-1.989, 8.675, 8.462], [-6.407, 8.793, 8.476], [-2.194, 4.278, 8.488], [-8.811, 9.065, 9.516], [-8.366, 17.039, 9.687], [-0.014, 4.236, 9.959], [-4.221, 4.322, 10.281], [-2.673, 8.973, 10.968], [-5.955, 9.426, 11.099], [-9.318, 11.39, 11.136], [-8.758, 14.752, 11.179], [0.725, 1.955, 11.261], [-6.558, 12.794, 11.343], [-4.458, 6.902, 11.778], [-3.786, 12.006, 11.902], [-0.794, 6.08, 11.92], [2.469, 5.334, 12.005], [-0.503, 8.696, 13.118], [-1.076, 3.548, 13.232], [-7.644, 10.244, 13.282], [-4.035, 9.472, 13.243], [2.534, 2.828, 13.313], [-6.896, 15.364, 13.327], [-8.995, 13.076, 14.094], [-6.212, 7.292, 14.243], [-2.648, 6.551, 14.221], [0.264, 0.772, 14.315], [-5.5, 12.376, 14.326], [0.954, 5.812, 14.376], [-2.943, 4.086, 15.124], [-2.194, 9.167, 15.162], [0.708, 3.336, 15.252], [-5.797, 9.887, 15.217], [-9.408, 10.652, 15.256], [-8.682, 15.676, 15.286], [-10.69, 14.555, 15.815], [-4.216, 8.126, 15.812], [-0.641, 7.405, 15.796], [-7.111, 13.906, 15.831], [-1.334, 2.314, 15.841], [-7.824, 8.858, 15.829], [-11.034, 12.158, 16.861], [-7.404, 11.444, 16.828], [2.677, 4.187, 16.825], [-4.541, 5.658, 16.77], [-0.959, 4.924, 16.785], [-3.798, 10.719, 16.801], [-8.873, 14.324, 17.88], [-5.258, 13.615, 17.871], [0.516, 2.027, 17.866], [-2.382, 7.82, 17.838], [1.213, 7.096, 17.844], [-5.977, 8.553, 17.85], [-9.258, 11.731, 18.857], [-5.645, 11.007, 18.843], [-8.556, 16.785, 18.859], [-2.782, 5.217, 18.819], [0.823, 4.498, 18.832], [-2.041, 10.278, 18.822], [-10.873, 13.497, 19.461], [-7.244, 12.776, 19.457], [2.844, 5.551, 19.434], [-4.369, 6.99, 19.432], [-0.768, 6.266, 19.428], [-3.633, 12.054, 19.44], [-6.923, 15.234, 20.435], [-7.64, 10.172, 20.428], [2.455, 2.946, 20.427], [-0.435, 8.724, 20.409], [-1.165, 3.665, 20.417], [-4.032, 9.45, 20.418], [-9.091, 13.065, 21.475], [-5.47, 12.34, 21.478], [0.282, 0.778, 21.471], [-2.603, 6.558, 21.459], [1.007, 5.834, 21.462], [-6.203, 7.281, 21.467], [-9.411, 10.608, 22.461], [-5.798, 9.881, 22.447], [-8.705, 15.664, 22.457], [-2.936, 4.102, 22.442], [0.676, 3.376, 22.446], [-2.2, 9.162, 22.441], [-10.724, 14.617, 23.053], [-7.094, 13.893, 23.057], [-1.338, 2.332, 23.05], [-4.21, 8.115, 23.053], [-0.612, 7.392, 23.043], [-7.814, 8.835, 23.056], [-11.042, 12.157, 24.03], [-7.402, 11.428, 24.038], [2.668, 4.209, 24.029], [-4.552, 5.66, 24.029], [-0.945, 4.938, 24.022], [-3.806, 10.714, 24.033], [-8.869, 14.326, 25.075], [-5.24, 13.594, 25.088], [0.5, 2.044, 25.074], [-2.368, 7.824, 25.074], [1.228, 7.098, 25.074], [-5.972, 8.544, 25.08]]}}], "notes_on_the_results": {"notes": ["in cell 4 the two interfaces together are rich in the semiconductor's anions, as the search could choose among a face's endings and add atoms; a real contact with fewer to draw on could have another barrier", "in 2 of its 4 cells the two crystals have mixed, so the interface isn't abrupt: the barrier there is that of the mixed layer found, and not of the contact's own crystal and face, and the interface energy includes the heat of that reaction, as far as this thin cell and short search let it go", "the search could add or remove atoms at the chemical potentials given, as if from a reservoir, and the interface energy includes what that gained; had the two crystals been their only source, with pure elements left over, the same cells would give 1.75 J/m², or less if those elements reacted in turn", "the calculated gap is 0.2 to 0.4 eV narrower than the measured one"]}, "run_times": ["structure search with the learned potential PET-MAD, 4 runs (159 to 218 atoms): 932 to 1,406 s each on 16 vCPUs (AMD EPYC).", "r²SCAN relaxation in our DFT code (159 atoms): 222 s on 16 vCPUs (Intel Xeon).", "r²SCAN single point in our DFT code (159 atoms): 619 s on 60 vCPUs (Intel Xeon).", "r²SCAN relaxation in our DFT code, 3 runs (184 to 218 atoms): 158 to 208 s each on 60 vCPUs (AMD EPYC, Intel Xeon).", "r²SCAN single point in our DFT code, 3 runs (184 to 218 atoms): 131 to 348 s each on 60 vCPUs (AMD EPYC, Intel Xeon)."]}